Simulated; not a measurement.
{"formula": "BaSrLaBiO6", "space_group": "P-1", "property": "elastic stiffness", "method": {"name": "r²SCAN, from the stresses under strains of about 1% with the atoms relaxed, at 0 K", "program": "dft", "known_error": "In our tests of r²SCAN on semiconductors and insulators without moments, the bulk modulus was typically 6% from the measured one (167 crystals), and the shear modulus 4%, mostly too high (57)."}, "notes": ["The constants are the independent ones, in Voigt's notation, with x along a and y in the plane of a and b.", "The first three moduli are a polycrystal's, as Hill's means of Reuss's and Voigt's bounds, and they give the sound speeds and the Debye temperature. The hydrostatic bulk modulus is a single crystal's, in the limit of zero pressure. The minimum conductivity is Cahill's estimate of what vibrations alone would carry in the same solid fully disordered, at high temperature, and isn't the crystal's.", "An elastically stable crystal can still have unstable vibrations.", "The values leave out spin–orbit coupling.", "The remaining notes are on the crystal's structure and ground state.", "The gap in r²SCAN is typically 20 to 30% too narrow, by our tests."], "caution": "The crystal's structure or ground state is in some doubt; see the notes after the results.", "values": {"bulk_modulus_GPa": 116, "shear_modulus_GPa": 50.6, "young_modulus_GPa": 133, "poisson_ratio": 0.31, "elastically_stable": true, "elastic_constants_GPa": {"C11": 179, "C12": 99.0, "C13": 76.7, "C22": 180, "C23": 69.4, "C33": 196, "C44": 49.5, "C55": 42.3, "C66": 64.1, "C14": 3.4, "C15": 0.7, "C16": 4.4, "C24": -1.8, "C25": -5.9, "C26": 4.7, "C34": -4.9, "C35": 4.1, "C36": 0.5, "C45": -3.4, "C46": -5.0, "C56": 1.3}, "density_g_per_cm3": 6.73, "hydrostatic_bulk_modulus_GPa": 116, "bulk_modulus_bounds_GPa": [116, 116], "shear_modulus_bounds_GPa": [49.3, 51.9], "universal_anisotropy_index": 0.27, "bulk_over_shear_modulus": 2.29, "young_moduli_along_x_y_z_GPa": [115, 120, 156], "linear_compressibilities_along_x_y_z_per_TPa": [2.67, 2.93, 3.02], "longitudinal_sound_speed_km_per_s": 5.22, "transverse_sound_speed_km_per_s": 2.74, "mean_sound_speed_km_per_s": 3.07, "debye_temperature_K": 359, "minimum_lattice_thermal_conductivity_W_per_m_K": 0.92}, "structure": {"cell": {"a": 6.12, "b": 6.2, "c": 8.705, "alpha": 90.3, "beta": 90.54, "gamma": 89.92}, "sites": [["Ba", "2i", 0.0079, 0.5333, 0.75], ["Sr", "2i", 0.4875, 0.0401, 0.7519], ["La", "1a", 0, 0, 0], ["La", "1h", 0.5, 0.5, 0.5], ["Bi", "1b", 0, 0, 0.5], ["Bi", "1e", 0.5, 0.5, 0], ["O", "2i", 0.1003, 0.0134, 0.2669], ["O", "2i", 0.1987, 0.2705, 0.547], ["O", "2i", 0.2244, 0.303, 0.9627], ["O", "2i", 0.2728, 0.8033, 0.5547], ["O", "2i", 0.3138, 0.7807, 0.947], ["O", "2i", 0.4237, 0.5462, 0.234]], "relaxed_in": "r²SCAN", "starting_structure": "a calculated one from the Materials Project"}, "ground_state": {"method": "r²SCAN", "program": "dft", "energy_above_hull_meV_per_atom": 11, "magnetic_order": "none"}, "notes_on_the_results": {"notes": ["The remaining notes are on the crystal's structure and ground state.", "Learned potentials relaxed some other structures of this formula and put them higher, and DFT didn't calculate them, so one may still be lower."]}, "run_times": {"this_property": ["r²SCAN relaxation in a fixed cell for the elastic constants, 13 runs (20 atoms, 60 k-points): from 40 s to 2.7 min (both of those: 5 steps) on 4 vCPUs, summing to 16 min."]}}